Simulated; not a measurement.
{"material": "amorphous Hf₀.₇Ta₀.₃O₂.₁₅ on Si₃Ge", "family": "amorphous insulators on silicon, germanium and other cubic channels", "design": {"channel": "Si3Ge", "host": "Hf", "guest": "Ta", "share": 0.3, "nitrogen": 0}, "what": "one periodic stack of amorphous Hf₀.₇Ta₀.₃O₂.₁₅ and Si₃Ge(001), with two interfaces", "formula": "Hf24Ta10Ge24O89Si64", "method": "A stack is periodic, with two abrupt interfaces on Si₃Ge(001), and has no native oxide, interlayer, hydrogen or fixed charge. The insulator has just enough extra anions to take the electrons of the faces' cut bonds. The channel is an unstrained, ordered cell of eight atoms, and not a random alloy. The insulator was melted and quenched between the faces by the learned potential PET-MAD, with every mass set to 25 u, under restraints that keep the channel whole, its back bonds free of anions, the anions apart and the film unpolarised. Then r²SCAN relaxed it for up to about eight steps at one k-point, with the channel's inner planes held, and lined up the two sides by the potentials at their atoms. The insulator's edges are medians over 6 cells of the glass alone, which PET-MAD quenched and r²SCAN relaxed. They are from PBE0 with 1/ε∞ of exact exchange, in one snapshot of PET-MAD's zero-point and 300 K vibrations. The channel's edges are HSE06's at r²SCAN's lattice, with the valence edge raised as spin–orbit coupling raises r²SCAN's. The code is our DFT code, but for the channel's lattice and spin–orbit shift and the glass's ε∞, which are VASP's.", "check_against_measurements": {"summary": "This method failed its check, against internal photoemission from one group on 12 channels and photoemission from seven groups on silicon. Between channels, a change in the insulator's conduction edge over the channel's valence edge was 0.68 eV off (root mean square), where 0.5 was allowed and predicting no change gives 0.70. A change of insulator was 0.69 eV off for electrons, against 0.64, and 0.87 for holes, against 0.92. Without silica, both were about twice as far off as predicting no change. Against internal photoemission, the conduction edges of insulators other than silica lay 0.5 eV too low on silicon, on average, and 0.5 eV too high on germanium. Barriers for holes were 0.7 eV too high on average, and Al₂O₃'s and HfO₂'s on silicon 0.9 to 2.3 eV too high. Nine of the alloy channels weren't compared, SiGe among them. The channel's gap, which the barrier for electrons subtracts, is unchecked, as are the density, the permittivity and the bonds.", "properties": {}}, "caveats": ["The potential feels no long-range field, and it sets where the ions near the interface end up, and so the interface's dipole. Melting eight pairs again in r²SCAN moved their mean barriers by up to 0.7 eV, and the standard errors leave that out.", "A stack has a gap if r²SCAN gives it over 0.3 eV at its one k-point. The others are averaged in, and the mean is unsound if they are the majority.", "By our own rule, a cell is partly crystallised if its cations' strongest Bragg peak is over half a perfect crystal's. Glassy ones have 0.15 to 0.4 of it, and some lie between.", "The hybrid's gaps of these glasses can miss those of real films by about 2 eV either way. Silica's is 9.9 eV against a measured 8.9 (Afanas'ev and Stesmans, 2000)."], "against_photoemission": "This very pair wasn't compared. In the check's HfO₂ on Si, the insulator's conduction edge over the channel's valence edge is 0.65 eV below the median of 3 series of measurements (whose values span 0.1 eV), and the barrier for holes is 1.12 eV above the median of 6 series of measurements (whose values span 0.6 eV). In the check's Hf₀.₇Si₀.₃O₂ on Si, the insulator's conduction edge over the channel's valence edge is 0.37 eV below the median of 2 series of measurements (whose values span 0.5 eV), and the barrier for holes is 1.20 eV above the median of 2 series of measurements (whose values span 0.6 eV). In the check's Hf₀.₉Si₀.₁O₂ on Si, the insulator's conduction edge over the channel's valence edge is 0.25 eV below one group's measured value, and the barrier for holes is 0.63 eV above one group's measured value. This design may miss by another amount.", "this_stack": {"electron_barrier_ev": 1.091, "hole_barrier_ev": 3.749, "r2scan_gap_at_one_k_point_ev": 0.882}, "mean_of_all_stacks": {"electron_barrier_ev": 1.363, "hole_barrier_ev": 3.481, "percent_with_a_gap": 90.0}, "partly_crystallised": false, "strongest_bragg_peak_of_the_cations": 0.231, "mean_atom_of_the_channel_faces": {"bonds_to_insulator_anions": 2.062, "bonds_to_insulator_cations": 0.0, "bonds_along_the_face": 0.0, "share_with_under_four_bonds": 0.0}, "largest_force_left_ev_angstrom": 0.086, "quench_ps": 13.8, "structure_from_learned_potential": {"lattice_angstrom": [[10.99, 0.0, 0.0], [0.0, 10.99, 0.0], [0.0, 0.0, 29.968]], "sites_fractional": [["Si", 0.0444, 0.0221, 0.4629], ["Si", 0.2361, 0.2429, 0.4622], ["Si", 0.9947, 0.4757, 0.4607], ["Si", 0.2851, 0.7611, 0.4551], ["Si", 0.4847, 0.9719, 0.4717], ["Si", 0.7795, 0.2837, 0.4586], ["Si", 0.5226, 0.534, 0.4515], ["Si", 0.7374, 0.7258, 0.4614], ["Ge", 0.1268, 0.3699, 0.4114], ["Si", 0.3886, 0.1297, 0.422], ["Ge", 0.1313, 0.8717, 0.4148], ["Si", 0.3884, 0.6359, 0.4049], ["Ge", 0.6307, 0.3785, 0.4125], ["Si", 0.8856, 0.1265, 0.4194], ["Ge", 0.6289, 0.8773, 0.4191], ["Si", 0.8856, 0.6249, 0.4167], ["Si", 0.999, 0.2466, 0.367], ["Ge", 0.2591, 0.0068, 0.3697], ["Si", 0.0014, 0.751, 0.3685], ["Ge", 0.2528, 0.5024, 0.3661], ["Si", 0.5016, 0.2491, 0.3694], ["Ge", 0.7549, 0.0041, 0.3709], ["Si", 0.5114, 0.7628, 0.3645], ["Ge", 0.7578, 0.5065, 0.3667], ["Si", 0.1236, 0.1264, 0.3209], ["Si", 0.3764, 0.3736, 0.3209], ["Si", 0.1236, 0.6264, 0.3209], ["Si", 0.3764, 0.8736, 0.3209], ["Si", 0.6236, 0.1264, 0.3209], ["Si", 0.8764, 0.3736, 0.3209], ["Si", 0.6236, 0.6264, 0.3209], ["Si", 0.8764, 0.8736, 0.3209], ["Si", 0.9986, 0.0014, 0.2761], ["Si", 0.2514, 0.2486, 0.2761], ["Si", 0.9986, 0.5014, 0.2761], ["Si", 0.2514, 0.7486, 0.2761], ["Si", 0.4986, 0.0014, 0.2761], ["Si", 0.7514, 0.2486, 0.2761], ["Si", 0.4986, 0.5014, 0.2761], ["Si", 0.7514, 0.7486, 0.2761], ["Ge", 0.1236, 0.3736, 0.2302], ["Si", 0.3764, 0.1264, 0.2302], ["Ge", 0.1236, 0.8736, 0.2302], ["Si", 0.3764, 0.6264, 0.2302], ["Ge", 0.6236, 0.3736, 0.2302], ["Si", 0.8764, 0.1264, 0.2302], ["Ge", 0.6236, 0.8736, 0.2302], ["Si", 0.8764, 0.6264, 0.2302], ["Si", 0.9986, 0.2486, 0.1834], ["Ge", 0.2514, 0.0014, 0.1834], ["Si", 0.9986, 0.7486, 0.1834], ["Ge", 0.2514, 0.5014, 0.1834], ["Si", 0.4986, 0.2486, 0.1834], ["Ge", 0.7514, 0.0014, 0.1834], ["Si", 0.4986, 0.7486, 0.1834], ["Ge", 0.7514, 0.5014, 0.1834], ["Si", 0.1236, 0.1264, 0.1375], ["Si", 0.3764, 0.3736, 0.1375], ["Si", 0.1236, 0.6264, 0.1375], ["Si", 0.3764, 0.8736, 0.1375], ["Si", 0.6236, 0.1264, 0.1375], ["Si", 0.8764, 0.3736, 0.1375], ["Si", 0.6236, 0.6264, 0.1375], ["Si", 0.8764, 0.8736, 0.1375], ["Si", 0.9923, 0.0033, 0.0931], ["Si", 0.2484, 0.251, 0.0912], ["Si", 0.9988, 0.4996, 0.0914], ["Si", 0.2543, 0.7483, 0.0909], ["Si", 0.4991, 0.9942, 0.094], ["Si", 0.745, 0.2526, 0.0905], ["Si", 0.4933, 0.5022, 0.0901], ["Si", 0.7553, 0.7455, 0.0908], ["Ge", 0.1034, 0.3586, 0.0444], ["Si", 0.3705, 0.1103, 0.0491], ["Ge", 0.1081, 0.8644, 0.05], ["Si", 0.3771, 0.629, 0.0401], ["Ge", 0.5976, 0.3586, 0.043], ["Si", 0.8673, 0.1237, 0.0452], ["Ge", 0.6103, 0.8565, 0.0476], ["Si", 0.8749, 0.6188, 0.0419], ["Si", 0.0039, 0.1859, 0.987], ["Ge", 0.2307, 0.9916, 0.0024], ["Si", 0.0145, 0.7348, 0.9961], ["Ge", 0.2163, 0.5178, 0.0013], ["Si", 0.4837, 0.2068, 0.9945], ["Ge", 0.7027, 0.0116, 0.002], ["Si", 0.5348, 0.715, 0.9918], ["Ge", 0.7319, 0.4866, 0.9997], ["O", 0.1856, 0.3932, 0.621], ["O", 0.667, 0.9235, 0.6067], ["O", 0.4367, 0.9824, 0.6435], ["Hf", 0.842, 0.2604, 0.9147], ["O", 0.8041, 0.0917, 0.8743], ["O", 0.2499, 0.9138, 0.952], ["O", 0.7036, 0.2461, 0.5049], ["Hf", 0.5283, 0.0027, 0.7046], ["O", 0.7278, 0.9293, 0.95], ["Hf", 0.7909, 0.9694, 0.6601], ["O", 0.9324, 0.8827, 0.7012], ["O", 0.6332, 0.6092, 0.9787], ["Hf", 0.8872, 0.95, 0.9128], ["Hf", 0.2635, 0.5065, 0.517], ["O", 0.2611, 0.45, 0.9497], ["O", 0.7072, 0.4038, 0.6983], ["O", 0.975, 0.4257, 0.7892], ["Hf", 0.1702, 0.8069, 0.906], ["O", 0.6464, 0.4763, 0.811], ["Ta", 0.3973, 0.1878, 0.7717], ["O", 0.3734, 0.8735, 0.4696], ["O", 0.6599, 0.1135, 0.6726], ["O", 0.5362, 0.5991, 0.7458], ["Hf", 0.5257, 0.461, 0.7018], ["O", 0.4387, 0.7679, 0.8091], ["Hf", 0.2549, 0.0459, 0.6628], ["O", 0.8898, 0.1183, 0.6852], ["O", 0.1209, 0.642, 0.9779], ["O", 0.9054, 0.4096, 0.6569], ["O", 0.3834, 0.127, 0.7102], ["O", 0.5548, 0.0806, 0.7671], ["Ta", 0.5549, 0.6499, 0.806], ["O", 0.1881, 0.176, 0.8735], ["Hf", 0.2959, 0.8478, 0.7813], ["O", 0.8871, 0.8616, 0.6158], ["O", 0.6022, 0.1275, 0.9779], ["O", 0.7738, 0.6608, 0.7097], ["O", 0.5764, 0.742, 0.5616], ["O", 0.6914, 0.7549, 0.7893], ["O", 0.0634, 0.692, 0.8662], ["O", 0.2574, 0.3218, 0.5076], ["O", 0.2453, 0.8743, 0.848], ["O", 0.6948, 0.3265, 0.8749], ["O", 0.3601, 0.5422, 0.6944], ["O", 0.1155, 0.9263, 0.7746], ["O", 0.7886, 0.3896, 0.9569], ["Ta", 0.6315, 0.8309, 0.8969], ["Hf", 0.1503, 0.0322, 0.8355], ["O", 0.0228, 0.295, 0.9488], ["O", 0.4839, 0.2378, 0.8277], ["O", 0.8827, 0.3823, 0.4754], ["Ta", 0.5433, 0.381, 0.8511], ["O", 0.4698, 0.2603, 0.5631], ["Hf", 0.7598, 0.786, 0.5732], ["O", 0.9468, 0.7149, 0.7751], ["O", 0.0353, 0.961, 0.5136], ["O", 0.2592, 0.6861, 0.7519], ["O", 0.9897, 0.8205, 0.952], ["O", 0.0805, 0.5088, 0.5026], ["O", 0.7338, 0.2638, 0.6047], ["O", 0.9562, 0.6312, 0.6613], ["Hf", 0.1024, 0.3209, 0.824], ["Hf", 0.7097, 0.0659, 0.8152], ["O", 0.2557, 0.6838, 0.4998], ["O", 0.782, 0.6284, 0.6033], ["Ta", 0.1383, 0.9143, 0.5626], ["O", 0.8614, 0.5559, 0.8454], ["O", 0.4218, 0.7379, 0.6252], ["O", 0.3053, 0.9175, 0.562], ["O", 0.1337, 0.1083, 0.7043], ["Hf", 0.2887, 0.4895, 0.7593], ["O", 0.4549, 0.3541, 0.6485], ["Ta", 0.6303, 0.3053, 0.5574], ["O", 0.758, 0.2264, 0.7918], ["O", 0.7923, 0.7777, 0.5085], ["O", 0.4075, 0.8679, 0.7246], ["O", 0.6866, 0.8891, 0.7056], ["O", 0.3805, 0.2283, 0.9564], ["O", 0.5192, 0.798, 0.9473], ["O", 0.1417, 0.1311, 0.4735], ["O", 0.9073, 0.1102, 0.9516], ["Hf", 0.0077, 0.0425, 0.7418], ["O", 0.1736, 0.6502, 0.6563], ["O", 0.1729, 0.5204, 0.8149], ["O", 0.2023, 0.867, 0.6767], ["O", 0.6304, 0.6234, 0.4714], ["O", 0.6052, 0.5617, 0.6493], ["Ta", 0.3409, 0.324, 0.6061], ["O", 0.4183, 0.5141, 0.8224], ["Hf", 0.2985, 0.5205, 0.8804], ["Ta", 0.8108, 0.7979, 0.7493], ["O", 0.1053, 0.9919, 0.6157], ["O", 0.1464, 0.4465, 0.7223], ["O", 0.0475, 0.9529, 0.8815], ["O", 0.0433, 0.1501, 0.7965], ["O", 0.523, 0.9827, 0.524], ["O", 0.4505, 0.4248, 0.8992], ["O", 0.1669, 0.3927, 0.8814], ["Hf", 0.482, 0.8986, 0.585], ["O", 0.0917, 0.7645, 0.582], ["O", 0.3113, 0.052, 0.7944], ["O", 0.595, 0.9549, 0.8576], ["O", 0.7967, 0.8222, 0.8803], ["O", 0.6199, 0.4692, 0.559], ["O", 0.4403, 0.3559, 0.7463], ["Hf", 0.7797, 0.2568, 0.6687], ["O", 0.2585, 0.2999, 0.7879], ["O", 0.3582, 0.4996, 0.576], ["O", 0.9357, 0.3109, 0.8623], ["O", 0.1425, 0.1267, 0.9796], ["O", 0.2824, 0.169, 0.615], ["O", 0.4289, 0.4927, 0.49], ["Hf", 0.047, 0.7929, 0.6489], ["Ta", 0.7931, 0.5554, 0.6611], ["Hf", 0.5119, 0.5971, 0.5937], ["O", 0.5955, 0.6805, 0.8694], ["Hf", 0.3261, 0.7232, 0.6851], ["O", 0.8281, 0.9673, 0.7769], ["Ta", 0.0029, 0.604, 0.8196], ["Hf", 0.2112, 0.2716, 0.9321], ["O", 0.296, 0.6798, 0.9041], ["Hf", 0.8131, 0.3846, 0.8182], ["Hf", 0.0885, 0.4877, 0.664]]}, "structure_after_r2scan": {"lattice_angstrom": [[10.99, 0.0, 0.0], [0.0, 10.99, 0.0], [0.0, 0.0, 29.968]], "sites_fractional": [["Si", 0.0415, 0.0261, 0.4622], ["Si", 0.2353, 0.2438, 0.4641], ["Si", 0.992, 0.4775, 0.4597], ["Si", 0.2845, 0.764, 0.4541], ["Si", 0.4821, 0.9751, 0.47], ["Si", 0.7791, 0.2851, 0.4574], ["Si", 0.5196, 0.535, 0.4501], ["Si", 0.7335, 0.7246, 0.4598], ["Ge", 0.1276, 0.371, 0.4123], ["Si", 0.3875, 0.1327, 0.4231], ["Ge", 0.1286, 0.8735, 0.4152], ["Si", 0.3873, 0.6384, 0.4041], ["Ge", 0.6285, 0.3786, 0.4124], ["Si", 0.8851, 0.1284, 0.4189], ["Ge", 0.6271, 0.8783, 0.419], ["Si", 0.8841, 0.6263, 0.4167], ["Si", 0.0005, 0.2477, 0.3667], ["Ge", 0.2592, 0.0078, 0.3699], ["Si", 0.0007, 0.7512, 0.3681], ["Ge", 0.2531, 0.5027, 0.3659], ["Si", 0.5005, 0.2486, 0.3689], ["Ge", 0.7551, 0.0043, 0.3702], ["Si", 0.5113, 0.7636, 0.3639], ["Ge", 0.7575, 0.5067, 0.3665], ["Si", 0.1236, 0.1264, 0.3209], ["Si", 0.3764, 0.3736, 0.3209], ["Si", 0.1236, 0.6264, 0.3209], ["Si", 0.3764, 0.8736, 0.3209], ["Si", 0.6236, 0.1264, 0.3209], ["Si", 0.8764, 0.3736, 0.3209], ["Si", 0.6236, 0.6264, 0.3209], ["Si", 0.8764, 0.8736, 0.3209], ["Si", 0.9986, 0.0014, 0.2761], ["Si", 0.2514, 0.2486, 0.2761], ["Si", 0.9986, 0.5014, 0.2761], ["Si", 0.2514, 0.7486, 0.2761], ["Si", 0.4986, 0.0014, 0.2761], ["Si", 0.7514, 0.2486, 0.2761], ["Si", 0.4986, 0.5014, 0.2761], ["Si", 0.7514, 0.7486, 0.2761], ["Ge", 0.1236, 0.3736, 0.2302], ["Si", 0.3764, 0.1264, 0.2302], ["Ge", 0.1236, 0.8736, 0.2302], ["Si", 0.3764, 0.6264, 0.2302], ["Ge", 0.6236, 0.3736, 0.2302], ["Si", 0.8764, 0.1264, 0.2302], ["Ge", 0.6236, 0.8736, 0.2302], ["Si", 0.8764, 0.6264, 0.2302], ["Si", 0.9986, 0.2486, 0.1834], ["Ge", 0.2514, 0.0014, 0.1834], ["Si", 0.9986, 0.7486, 0.1834], ["Ge", 0.2514, 0.5014, 0.1834], ["Si", 0.4986, 0.2486, 0.1834], ["Ge", 0.7514, 0.0014, 0.1834], ["Si", 0.4986, 0.7486, 0.1834], ["Ge", 0.7514, 0.5014, 0.1834], ["Si", 0.1236, 0.1264, 0.1375], ["Si", 0.3764, 0.3736, 0.1375], ["Si", 0.1236, 0.6264, 0.1375], ["Si", 0.3764, 0.8736, 0.1375], ["Si", 0.6236, 0.1264, 0.1375], ["Si", 0.8764, 0.3736, 0.1375], ["Si", 0.6236, 0.6264, 0.1375], ["Si", 0.8764, 0.8736, 0.1375], ["Si", 0.9915, 0.0037, 0.0931], ["Si", 0.2484, 0.2502, 0.0916], ["Si", 0.9979, 0.4999, 0.0912], ["Si", 0.2534, 0.7504, 0.0911], ["Si", 0.4979, 0.9952, 0.0941], ["Si", 0.7434, 0.2533, 0.0905], ["Si", 0.4936, 0.5024, 0.0903], ["Si", 0.755, 0.7465, 0.0913], ["Ge", 0.1052, 0.3585, 0.0443], ["Si", 0.3692, 0.1113, 0.0489], ["Ge", 0.1087, 0.8678, 0.0493], ["Si", 0.3783, 0.6314, 0.0407], ["Ge", 0.5966, 0.3603, 0.0423], ["Si", 0.8666, 0.1251, 0.0452], ["Ge", 0.612, 0.8598, 0.0481], ["Si", 0.8745, 0.6209, 0.0419], ["Si", 0.0068, 0.1982, 0.9901], ["Ge", 0.2293, 0.996, 0.0018], ["Si", 0.0158, 0.7353, 0.9969], ["Ge", 0.2176, 0.5191, 0.0041], ["Si", 0.4814, 0.2086, 0.9949], ["Ge", 0.7022, 0.0167, 0.0032], ["Si", 0.5364, 0.719, 0.9933], ["Ge", 0.7318, 0.4904, 0.0008], ["O", 0.1773, 0.4057, 0.6134], ["O", 0.6608, 0.9306, 0.6056], ["O", 0.4304, 0.9885, 0.6427], ["Hf", 0.8462, 0.2648, 0.9159], ["O", 0.8084, 0.0941, 0.8739], ["O", 0.2461, 0.9224, 0.95], ["O", 0.7036, 0.2457, 0.5036], ["Hf", 0.5225, 0.0099, 0.7039], ["O", 0.7281, 0.936, 0.9508], ["Hf", 0.785, 0.9746, 0.6587], ["O", 0.926, 0.8867, 0.6996], ["O", 0.6344, 0.6137, 0.9793], ["Hf", 0.8883, 0.9555, 0.9144], ["Hf", 0.2594, 0.5104, 0.516], ["O", 0.262, 0.4504, 0.9518], ["O", 0.7005, 0.4067, 0.6963], ["O", 0.9665, 0.4232, 0.7868], ["Hf", 0.1672, 0.8141, 0.9048], ["O", 0.6456, 0.4786, 0.8142], ["Ta", 0.3937, 0.1922, 0.7717], ["O", 0.3712, 0.876, 0.4702], ["O", 0.6545, 0.118, 0.6722], ["O", 0.5362, 0.5926, 0.7475], ["Hf", 0.5185, 0.4634, 0.7008], ["O", 0.4321, 0.7658, 0.8077], ["Hf", 0.2492, 0.0514, 0.6609], ["O", 0.8843, 0.1226, 0.685], ["O", 0.12, 0.639, 0.9798], ["O", 0.8982, 0.4144, 0.6546], ["O", 0.3768, 0.1299, 0.71], ["O", 0.55, 0.0866, 0.7666], ["Ta", 0.5502, 0.6498, 0.8072], ["O", 0.1781, 0.1799, 0.8727], ["Hf", 0.2906, 0.8503, 0.7803], ["O", 0.8806, 0.8679, 0.614], ["O", 0.6001, 0.1295, 0.9781], ["O", 0.7688, 0.6644, 0.7074], ["O", 0.5697, 0.7505, 0.5592], ["O", 0.6855, 0.7559, 0.7877], ["O", 0.0637, 0.699, 0.8621], ["O", 0.2554, 0.3213, 0.5106], ["O", 0.2429, 0.8808, 0.8468], ["O", 0.6969, 0.3224, 0.8757], ["O", 0.3588, 0.5522, 0.6942], ["O", 0.1107, 0.9304, 0.7731], ["O", 0.7889, 0.3929, 0.9574], ["Ta", 0.6306, 0.8391, 0.8979], ["Hf", 0.1443, 0.037, 0.8338], ["O", 0.0254, 0.3015, 0.9485], ["O", 0.4739, 0.2456, 0.8286], ["O", 0.8802, 0.3842, 0.475], ["Ta", 0.545, 0.3826, 0.8539], ["O", 0.4684, 0.2608, 0.5629], ["Hf", 0.7533, 0.7942, 0.5709], ["O", 0.9397, 0.719, 0.7725], ["O", 0.0241, 0.9651, 0.5127], ["O", 0.2507, 0.6904, 0.7507], ["O", 0.9926, 0.82, 0.9517], ["O", 0.0765, 0.511, 0.5022], ["O", 0.7289, 0.2649, 0.6037], ["O", 0.9486, 0.6354, 0.6562], ["Hf", 0.1007, 0.3268, 0.8236], ["Hf", 0.7102, 0.069, 0.8164], ["O", 0.2532, 0.6869, 0.499], ["O", 0.7662, 0.6376, 0.602], ["Ta", 0.132, 0.9199, 0.5607], ["O", 0.8612, 0.5589, 0.8446], ["O", 0.4199, 0.7419, 0.6245], ["O", 0.2994, 0.9235, 0.562], ["O", 0.1292, 0.1125, 0.7031], ["Hf", 0.2763, 0.4912, 0.7559], ["O", 0.4375, 0.3607, 0.647], ["Ta", 0.6286, 0.306, 0.5555], ["O", 0.7541, 0.2289, 0.7923], ["O", 0.788, 0.7788, 0.507], ["O", 0.4024, 0.872, 0.7237], ["O", 0.6814, 0.8941, 0.7047], ["O", 0.38, 0.2302, 0.9555], ["O", 0.52, 0.8012, 0.9483], ["O", 0.1421, 0.1306, 0.4755], ["O", 0.9107, 0.1168, 0.9526], ["Hf", 0.0034, 0.0475, 0.7406], ["O", 0.1673, 0.6554, 0.6555], ["O", 0.1588, 0.519, 0.8088], ["O", 0.1966, 0.8726, 0.675], ["O", 0.6268, 0.6229, 0.4717], ["O", 0.598, 0.5631, 0.6485], ["Ta", 0.3336, 0.3289, 0.6014], ["O", 0.4192, 0.5156, 0.8276], ["Hf", 0.3158, 0.5239, 0.8888], ["Ta", 0.8033, 0.8033, 0.748], ["O", 0.0977, 0.9958, 0.6141], ["O", 0.1428, 0.4484, 0.716], ["O", 0.0442, 0.9563, 0.8804], ["O", 0.0375, 0.1547, 0.7951], ["O", 0.5201, 0.9885, 0.5229], ["O", 0.471, 0.4346, 0.9055], ["O", 0.1897, 0.3966, 0.878], ["Hf", 0.4768, 0.9052, 0.5834], ["O", 0.0867, 0.7701, 0.5808], ["O", 0.3063, 0.0572, 0.7941], ["O", 0.5925, 0.9629, 0.8585], ["O", 0.7952, 0.8295, 0.8813], ["O", 0.6171, 0.47, 0.5579], ["O", 0.4327, 0.3584, 0.7449], ["Hf", 0.7757, 0.2613, 0.6673], ["O", 0.2506, 0.3014, 0.7848], ["O", 0.3602, 0.5081, 0.574], ["O", 0.9394, 0.3184, 0.8631], ["O", 0.1425, 0.1321, 0.9798], ["O", 0.2698, 0.1777, 0.6141], ["O", 0.4217, 0.4912, 0.4872], ["Hf", 0.0407, 0.7983, 0.647], ["Ta", 0.7848, 0.5597, 0.6592], ["Hf", 0.5131, 0.6028, 0.5914], ["O", 0.5943, 0.6898, 0.8692], ["Hf", 0.3205, 0.7301, 0.683], ["O", 0.8239, 0.9695, 0.7766], ["Ta", 0.9997, 0.6091, 0.8168], ["Hf", 0.2104, 0.273, 0.9313], ["O", 0.2935, 0.6877, 0.9056], ["Hf", 0.8123, 0.3867, 0.8193], ["Hf", 0.0806, 0.4927, 0.6583]]}, "definitions": "The barrier for holes is the channel's valence edge less the insulator's, and that for electrons is the insulator's conduction edge less the channel's. By our own rule, the glass's valence edge passes over one filled level for every 20 anions, which in oxides usually puts it 0.2 to 0.7 eV under the highest, and with nitrogen can put it further. Its conduction edge passes over up to as many empty levels that are spread over fewer than ten atoms.", "run_times": ["r²SCAN and HSE06 on the channel's crystal in our DFT code (8 atoms): 120 s on 16 vCPUs (Intel Xeon).", "melt, quench and vibrations of the glass with PET-MAD, 6 runs (104 atoms): 1,465 to 3,469 s each on 4 vCPUs (AMD EPYC, Intel Xeon).", "r²SCAN relaxation of the glass in our DFT code, 6 runs (104 atoms): 164 to 480 s each on 16 vCPUs (AMD EPYC).", "levels of the glass in our DFT code, once with HSE06 and twice with dielectric-dependent PBE0, 6 runs (104 atoms): 425 to 805 s each on 16 vCPUs (AMD EPYC, Intel Xeon).", "melt and quench of the insulator on the channel with PET-MAD, 10 runs (211 atoms): 519 to 1,513 s each on 16 vCPUs (AMD EPYC, Intel Xeon).", "r²SCAN relaxation of the stack in our DFT code, 10 runs (211 atoms): 161 to 414 s each on 16 vCPUs (AMD EPYC, Intel Xeon)."]}